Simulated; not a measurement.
{"formula": "MgMnSe2", "space_group": "P-4m2", "property": "surface energy and band edges", "of": {"face": "(1 0 0)", "terminations": ["MgSe, with MnSe at 2.08 Å beneath it as cut", "MnSe, with MgSe at 2.08 Å beneath it as cut"]}, "method": {"name": "r²SCAN+rVV10 on a slab, with HSE06 for the band edges that are marked so", "program": "dft", "known_error": "Magnets with a gap are untested, and on ten faces of other crystals ionisation energies were on average 0.8 eV too low in r²SCAN and 0.4 eV off in HSE06, and up to 1.7 and 1.1 too low."}, "notes": ["The slab was started in the crystal's magnetic order, and no other was tried at the face.", "The band edges are the crystal's own, and leave out the face's states in the gap, which either side may hold.", "The moments are sizes, for each element's outermost atoms, however deep those lie. Each is within a sphere whose radius is about 0.4 of its atom's shortest bond, so a change in that bond at the face changes the value by that alone.", "The cut breaks 4.1 Mg–Se (2.56 Å) and 4.1 Mn–Se (2.53 Å) bonds per nm², for the two new faces together.", "The slab's two sides differ, so its energy and stress are their means, and any pair of numbers is in the order of the terminations.", "The slab's atoms weren't shaken in DFT, so any distortion that orders the orbitals at the face may have been missed. In our tests with a U on six faces whose ions have a choice of orbitals, shaking lowered two surface energies, by 12 and 23%.", "The slab is bare and stoichiometric. A learned potential (PET-OMat) chose its cut and starting positions, from which r²SCAN+rVV10 relaxed it, with its middle held. A reconstruction may have been missed.", "The remaining notes are on the crystal's structure and ground state.", "Without a U, the gap in r²SCAN+rVV10 of a compound with moments on an open d shell can be several times too narrow.", "r²SCAN+rVV10 can choose the wrong magnetic order, or give one to a crystal that really has none."], "values": {"mean_surface_energy_J_per_m2": 0.64, "ionisation_energy_eV": [6.14, 6.32], "electron_affinity_eV": [3.3, 3.48], "ionisation_energy_hse06_eV": [6.65, 6.78], "electron_affinity_hse06_eV": [3.14, 3.27], "filled_surface_states_above_valence_top_eV": 0.27, "empty_surface_states_below_conduction_bottom_eV": 0.12, "mean_tensile_surface_stress_averaged_over_directions_N_per_m": 0.1, "outer_atoms_move_out_from_slab_middle_A": [{"Mg": -0.42, "Se": 0.16}, {"Mn": -0.47, "Se": 0.15}], "moment_within_spheres_of_topmost_atoms_μB": [{"Mn": 4.25}, {"Mn": 4.23}], "their_moment_within_spheres_in_the_crystal_μB": [{"Mn": 4.26}, {"Mn": 4.26}]}, "structure": {"cell": {"a": 4.152, "c": 5.878}, "sites": [["Mg", "1a", 0, 0, 0], ["Mn", "1c", 0.5, 0.5, 0.5], ["Se", "2g", 0, 0.5, 0.255]], "relaxed_in": "r²SCAN+rVV10", "starting_structure": "a calculated one, made by putting other elements into a structure from the Materials Project or the Crystallography Open Database and relaxing it with the learned potential PET-OMat", "slab": {"atoms": 40, "thickness_A": 20.8, "surface_cell": {"a": 7.2, "b": 7.2, "gamma": 109.5}}}, "ground_state": {"method": "r²SCAN+rVV10", "program": "dft", "energy_above_hull_meV_per_atom": 29, "magnetic_order": "antiferromagnetic"}, "run_times": {"this_property": ["The learned potential PET-OMat, first guess at the structure, which DFT may not use (8 atoms): 11 s on 4 vCPUs (AMD EPYC).", "The learned potential PET-OMat, screening and relaxations of candidate slabs, 3 runs (at most 96 atoms): from 37 s (1 face) to 4.0 min (12 faces) on 16 vCPUs, summing to 5.3 min.", "r²SCAN+rVV10 single point, 12 runs (spin-polarised, cell with vacuum): from 14 s (24 atoms, 9 k-points) to 64 s (64 atoms, 8 k-points) on 16 vCPUs (AMD EPYC), summing to 5.7 min.", "r²SCAN+rVV10 single point, 4 runs (spin-polarised): from 10 s (8 atoms, 54 k-points) to 25 s (24 atoms, 4 k-points, cell with vacuum) on 4 vCPUs (AMD EPYC), summing to 70 s.", "r²SCAN+rVV10 relaxation in a fixed cell, 8 runs (spin-polarised, cell with vacuum): from 25 s (24 atoms, 9 k-points, 4 steps) to 49 s (64 atoms, 3 k-points, 4 steps) on 16 vCPUs (AMD EPYC), summing to 4.5 min.", "r²SCAN+rVV10 single point with band energies, 4 runs (spin-polarised, cell with vacuum): from 68 s (32 atoms, 16 k-points, bands at 24 k-points) to 4.0 min (64 atoms, 8 k-points, bands at 18 k-points) on 16 vCPUs (AMD EPYC), summing to 8.0 min.", "r²SCAN+rVV10 single point with band energies (8 atoms, 32 k-points, bands at 1 k-point, spin-polarised): 8 s on 4 vCPUs (AMD EPYC).", "HSE06 single point with band energies (8 atoms, 32 k-points, bands at 2 k-points, spin-polarised): 23 s on 16 vCPUs (AMD EPYC).", "HSE06 single point, 4 runs (spin-polarised, cell with vacuum): from 51 s (24 atoms, 4 k-points) to 2.9 min (40 atoms, 3 k-points) on 16 vCPUs (AMD EPYC), summing to 7.9 min.", "Together these used 8.6 vCPU-hours.", "These runs were for 4 cuts of its faces together."]}}